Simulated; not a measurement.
{"formula": "Ba5GeO4Br6", "space_group": "C2/c", "property": "electric field gradients and quadrupole couplings", "method": {"name": "r²SCAN+rVV10", "program": "dft", "known_error": "In our tests on 74 crystals, 83 quadrupole couplings of various elements lay typically 10% from the measured ones, and within 25% four times in five, though small ones can be far off."}, "notes": ["The gradients are for atoms at rest. Vzz is the tensor's principal value of largest size. A coupling is the size of eQVzz/h, for the isotope's tabulated quadrupole moment Q (Stone, IAEA, INDC(NDS)-0833, 2021). A site's number counts its element's sites in the structure's order.", "The remaining notes are on the crystal's structure and ground state.", "The gap in r²SCAN+rVV10 is typically 20 to 30% too narrow, by our tests."], "caution": "Some of these results are doubtful; see the notes after them.", "values": {"sites": {"Ba1": {"Vzz_1e21_V_per_m2": 12.9, "asymmetry": 0.59, "isotope": "137Ba", "quadrupole_coupling_size_MHz": 73.8, "highest_NQR_line_MHz": 39.0}, "Ba2": {"Vzz_1e21_V_per_m2": -11.1, "asymmetry": 0.68, "isotope": "137Ba", "quadrupole_coupling_size_MHz": 63.5, "highest_NQR_line_MHz": 34.1}, "Ba3": {"Vzz_1e21_V_per_m2": -8.78, "asymmetry": 0.53, "isotope": "137Ba", "quadrupole_coupling_size_MHz": 50.1, "highest_NQR_line_MHz": 26.2}, "Ge": {"Vzz_1e21_V_per_m2": -3.83, "asymmetry": 0.09, "isotope": "73Ge", "quadrupole_coupling_size_MHz": 18.2, "highest_NQR_line_MHz": 3.03}, "O1": {"Vzz_1e21_V_per_m2": 8.13, "asymmetry": 0.04, "isotope": "17O", "quadrupole_coupling_size_MHz": 5.03, "highest_NQR_line_MHz": 1.51}, "O2": {"Vzz_1e21_V_per_m2": 7.34, "asymmetry": 0.15, "isotope": "17O", "quadrupole_coupling_size_MHz": 4.54, "highest_NQR_line_MHz": 1.36}, "Br1": {"Vzz_1e21_V_per_m2": -5.81, "asymmetry": 0.83, "Vzz_axis": "towards a neighbouring Br", "isotope": "79Br", "quadrupole_coupling_size_MHz": 43.4, "highest_NQR_line_MHz": 24.1}, "Br2": {"Vzz_1e21_V_per_m2": -8.49, "asymmetry": 0.09, "Vzz_axis": "at 64° to its shortest bond (to Ba)", "isotope": "79Br", "quadrupole_coupling_size_MHz": 63.4, "highest_NQR_line_MHz": 31.7}, "Br3": {"Vzz_1e21_V_per_m2": -4.55, "asymmetry": 0.42, "Vzz_axis": "at 37° to its shortest bond (to Ba)", "isotope": "79Br", "quadrupole_coupling_size_MHz": 34.0, "highest_NQR_line_MHz": 17.5}, "Br4": {"Vzz_1e21_V_per_m2": -3.16, "asymmetry": 1.0, "isotope": "79Br", "quadrupole_coupling_size_MHz": 23.6, "highest_NQR_line_MHz": 13.6}}}, "structure": {"cell": {"a": 9.713, "b": 15.17, "c": 12.21, "beta": 104.86}, "sites": [["Ba", "4e", 0, 0.7075, 0.25], ["Ba", "8f", 0.0523, 0.1244, 0.4855], ["Ba", "8f", 0.1569, 0.423, 0.1339], ["Ge", "4e", 0, 0.9264, 0.25], ["O", "8f", 0.083, 0.0178, 0.8754], ["O", "8f", 0.1266, 0.145, 0.7144], ["Br", "4c", 0.25, 0.25, 0], ["Br", "4e", 0, 0.2552, 0.25], ["Br", "8f", 0.1322, 0.3503, 0.5502], ["Br", "8f", 0.1867, 0.4686, 0.8655]], "relaxed_in": "r²SCAN+rVV10", "starting_structure": "a calculated one from the Open Quantum Materials Database"}, "ground_state": {"method": "r²SCAN+rVV10", "program": "dft", "energy_above_hull_meV_per_atom": 0, "magnetic_order": "none"}, "notes_on_the_results": {"notes": ["By Löwdin's projections, Br1's p orbital along the axis of Vzz holds 1.83 electrons, and the two across it 1.79 each on average; Br2's p orbital along the axis of Vzz holds 1.88 electrons, and the two across it 1.81 each on average; Br3's p orbital along the axis of Vzz holds 1.82 electrons, and the two across it 1.79 each on average. These counts move charge from anions to cations, so they compare only between sites with like neighbours, and to about 0.03 electron. In our tests an imbalance of under 0.2 electron followed the gradient poorly.", "Where the asymmetry is near 1, Vzz's sign and axis say little."]}, "run_times": {"this_property": ["r²SCAN+rVV10 single point with electric field gradients (32 atoms, 45 k-points): 33 s on 16 vCPUs (Intel Xeon).", "r²SCAN+rVV10 single point (32 atoms, 45 k-points): 18 s on 16 vCPUs (AMD EPYC).", "Together these used 14 vCPU-minutes."]}}